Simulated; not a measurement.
{"formula": "Ca2Au3Al5", "space_group": "Cmc2_1", "property": "Bader charges", "method": {"name": "r²SCAN, with Bader's analysis of the density", "program": "our DFT code", "known_error": "In our tests on over 100 crystals, our DFT code's and VASP's mean charges of an element differed by 0.01 e in the median, and by about 0.3 e at most, in perchlorates, where our DFT code's match a calculation with all the electrons."}, "notes": ["Sites are numbered by element in the order of the structure's list, and are given only where an element's atoms differ by 0.05 e or more.", "A Bader charge is not an oxidation state: in a salt it's usually smaller, and in an alloy it also counts how the atoms share the space.", "Our own script averages the atoms' charges, and gives any maximum of the density on a bond between two like atoms of a non-metal or metalloid to those atoms.", "Electrons between the atoms, as in an electride, count as an atom's unless the density has a maximum there.", "The values leave out spin–orbit coupling."], "caution": "The crystal's structure or ground state is in some doubt; see the notes after the results.", "values": {"mean_charges_e": {"Ca": 1.35, "Au": -2.96, "Al": 1.24}, "charges_of_unlike_sites_e": {"Au1": -2.76, "Au2": -3.42, "Au3": -2.72, "Al1": 0.98, "Al2": 1.6, "Al3": 1.06, "Al4": 1.32, "Al5": 1.22}, "mean_basin_volumes_Å3": {"Ca": 13.1, "Au": 35.4, "Al": 12.0}}, "structure": {"cell": {"a": 4.385, "b": 25.324, "c": 6.927}, "sites": [["Ca", "4a", 0, 0.0168, 0], ["Ca", "4a", 0, 0.3243, 0.038], ["Au", "4a", 0, 0.1089, 0.7447], ["Au", "4a", 0, 0.2732, 0.5554], ["Au", "4a", 0, 0.4483, 0.7852], ["Al", "4a", 0, 0.103, 0.3486], ["Al", "4a", 0, 0.2071, 0.8534], ["Al", "4a", 0, 0.2092, 0.251], ["Al", "4a", 0, 0.3759, 0.4994], ["Al", "4a", 0, 0.4454, 0.1735]], "relaxed_in": "r²SCAN", "starting_structure": "a calculated one from the Alexandria database"}, "ground_state": {"method": "r²SCAN", "program": "our DFT code", "energy_above_hull_meV_per_atom": 39, "magnetic_order": "none"}, "notes_on_the_results": {"notes": ["The remaining notes are on the crystal's structure and ground state.", "Another structure of this formula, one built by analogy with a form of La₂Au₃Al₅, in space group Ibam, lies 22 meV per atom below the crystal."]}, "run_times": {"this_property": ["Our DFT code, r²SCAN single point with Bader charges (20 atoms, 288 k-points): 31 s on 16 vCPUs (AMD EPYC)."]}}